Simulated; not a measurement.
{"formula": "Nb3Pb", "space_group": "Pm-3n", "property": "relaxed structure and ground state", "method": {"name": "MS2", "program": "VASP 6.6.1", "in_general": "The crystal is relaxed with density functional theory in VASP, a plane-wave PAW code, using MS2, a meta-GGA functional, with spin. DFT starts from a learned potential's guess (PET-MAD or PET-OMat) where that lies near the starting structure, and from the starting structure too where the guess goes far. A few collinear magnetic orders are tried wherever a moment survives, and the relaxation keeps the starting symmetry unless such an order lowers it. All this is at 0 K, for perfectly ordered crystals, without zero-point energy, spin–orbit coupling, a Hubbard U or long-range dispersion forces. VASP gives the energies, forces and stresses, and our own optimiser moves the atoms and the cell, with the stress corrected for the finite cutoff. In our tests, runs on one structure settled in states up to 0.17 eV per atom apart, and volumes were up to 8% too small."}, "values": {"volume_Å3_per_atom": 18.85, "density_g_per_cm3": 10.7, "formation_energy_eV_per_atom": 0.005, "band_gap_eV": 0.0, "magnetic_order": "none"}, "structure": {"cell": {"a": 5.322}, "sites": [["Nb", "6c", 0.25, 0, 0.5], ["Pb", "2a", 0, 0, 0]], "relaxed_in": "MS2", "starting_structure": "a measured one from the Crystallography Open Database", "before_relaxation": {"space_group": "Pm-3n", "cell": {"a": 5.27}, "sites": [["Nb", "6c", 0.25, 0, 0.5], ["Pb", "2a", 0, 0, 0]]}}, "measured": ["Measured at an unlisted temperature: a = 5.270 Å (Monatshefte für Chemie 94, 473, 1963; COD 1523834). The relaxed volume is 3.0% larger."], "notes_on_the_results": {"notes": ["Relaxed Nb₃Pb: space group Pm-3n, 8 atoms in the primitive cell, 18.85 Å³ per atom, 10.70 g/cm³", "Neighbours: Nb has 10 Nb (2 at 2.66 and 8 at 3.26 Å) and 4 Pb at 2.98 Å. Pb has 12 Nb at 2.98 Å [icosahedron].", "Formation energy: 0.005 eV per atom, from bcc Nb (space group Im-3m) and fcc Pb (space group Fm-3m).", "Magnetism: no moments. No lower state came from starting with parallel or opposed spins.", "Band gap (MS2): none, so it is a metal. The density of states at the Fermi level, averaged over about 0.1 eV, is 1.67 per eV per atom."]}, "run_times": {"this_calculation": ["VASP, MS2 single point, 6 runs (8 atoms): from 85 s (256 k-points, light settings) to 5.6 min (256 k-points, spin-polarised, light settings) on 4 vCPUs, summing to 19 min.", "VASP, MS2 single point, 3 runs (16 atoms, 128 k-points, spin-polarised, light settings): 5.3 to 8.8 min each on 16 vCPUs, summing to 21 min.", "The learned potential PET-OMat, finite-difference Hessian to precondition DFT's relaxation (8 atoms): 11 s on 4 vCPUs (AMD EPYC).", "VASP, MS2 relaxation (8 atoms, 128 k-points, 3 steps): 4.0 min on 4 vCPUs (AMD EPYC).", "VASP, MS2 single point with band energies (8 atoms, 500 k-points, bands at 48 k-points): 8.1 min on 4 vCPUs (AMD EPYC).", "Together these used 7.6 vCPU-hours."]}}